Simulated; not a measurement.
{"reaction": "Cr(CO)5(py) → Cr(CO)4(py) + CO", "what": "Loss of CO from pentacarbonyl(pyridine)chromium as a neutral molecule, in the gas", "ligands": {"CO": "carbonyl", "py": "pyridine"}, "about": "Each species is calculated as one uncharged molecule in vacuum, in its lowest form found, whatever its form in a real solid, liquid or vapour. Molecules are chosen to fill series, and some have never been made.", "series": ["Loss of CO from M(CO)5(py) as a neutral molecule, in the gas", "Loss of CO from Cr(CO)5Z (Z neutral) as a neutral molecule, in the gas"], "method": {"program": "The DFT code, in Gaussian basis sets, with all electrons and scalar relativity (X2C).", "structures": "Shapes, conformers and spins were searched with the learned potential OrbMol-v2. The lowest few of each spin were then relaxed in PBE0-D3(BJ), which also gave the harmonic vibrations. That used x2c-TZVPPall on C and H, and the energies' basis on other atoms.", "energies": "Single points on those structures, each with a search for lower electronic states, in x2c-TZVPPall (quadruple zeta from K on) with added diffuse functions, and with no counterpoise correction. Open shells are unrestricted, and so is a singlet where that lowers it. Each species has the spin that is lowest in ωB97M-V, which is the main method. ωB97M(2) is a double hybrid. Its second-order term can fail badly for a partly filled d shell, above all in the first row.", "CCSD(T)": "On restricted Hartree–Fock orbitals, in x2c-TZVPPall, plus MP2's change on going to x2c-QZVPPall with added diffuse functions. Hf to Hg instead have cc-pwCVTZ-PP and cc-pwCVQZ-PP, with core potentials. The valence is correlated, with any shells just under it, and the rest is frozen. It isn't extrapolated to a complete basis.", "thermal_terms": "An ideal gas at 1 bar, of rigid rotors with PBE0-D3(BJ)'s unscaled harmonic vibrations. The entropy of modes under about 100 cm⁻¹ is damped by Grimme's formula. Only one conformer counts, so entropies and free energies of floppy molecules are rough. All the methods share these terms, and the spin–orbit shift.", "charges_and_bond_orders": "Intrinsic charges and spin populations come from the DFT code's own form of intrinsic atomic orbitals, and bond orders are Wiberg–Mayer indices in similar orbitals.", "spin_orbit_coupling": "Only degenerate radicals' first-order lowering is counted, from their PBE0 orbitals, or for a free atom from the DFT code's built-in PBE atom."}, "check_against_measurements": "On 25 measured binding enthalpies of neutral ligands (mostly CO on transition metals, and amines and ethers on group 13), ωB97M-V is off by a mean of 13 kJ/mol (12%), and misses the marks that were set beforehand. Its changes between like molecules are 52% off, and 23 of the 27 clear ones have the right sign. The other methods' mean errors are PBE0-D3(BJ) 14% (a miss), r²SCAN-D4 17% (a miss), ωB97M(2) 27% (a miss), CCSD(T) 9.9% on 18. CCSD(T)'s leaves out 2 cases with a free Cu atom or opposed spins, withheld by a rule made after this check showed that such values can be far off.", "check_of_the_search": "Of 139 random reactions that were searched again, with 2.5 times the effort and other random starts, 0 of 263 species and 2 of 32 saddles came out over 4 kJ/mol lower. The largest fall in a barrier was 41 kJ/mol (13%). The reaction enthalpies moved by a mean of 0.1 kJ/mol (0.04%). That leaves out 1 whose repeat hadn't ended.", "products_less_reactants": {"enthalpy_at_298_K_kJ_per_mol": {"ωB97M-V": 143.1, "PBE0-D3(BJ)": 161.5, "r²SCAN-D4": 167.3, "ωB97M(2)": 161.1, "CCSD(T)": 151.4}, "agreement": "The 5 values agree on its sign. They span 24 kJ/mol, or 17% of ωB97M-V's.", "its_parts_kJ_per_mol": {"ωB97M-V electronic energy": 150.7, "spin–orbit shift": 0.0, "PBE0-D3(BJ) zero-point energy": -10.8, "heating to 298 K": 3.3}, "PBE0-D3(BJ)_entropy_at_298_K_J_per_mol_K": 174, "ωB97M-V_Gibbs_energy_at_1_bar_kJ_per_mol": {"298 K": 91, "500 K": 55, "700 K": 20}, "D3(BJ)_dispersion's_part_of_PBE0's_value_kJ_per_mol": 13.6}, "the_broken_bond_in_PBE0-D3(BJ)": {"ligand": "CO", "distances_Å": {"Cr–C": 1.884}, "bond_order": 0.8, "relaxed_force_constant_N_per_m": 235, "ligand's_intrinsic_charge_e": -0.1, "ligand's_Bader_charge_e": -0.25, "electronic_energy_to_part_the_unrelaxed_fragments_kJ_per_mol": 189, "their_relaxation_afterwards_kJ_per_mol": {"the rest": -18, "the ligand": -2}}, "ceilings_on_the_rate": {"method": "A rough ceiling, as no path was searched: the equilibrium constant, times the rate at which the two products would rejoin if every collision of hard spheres 5 Å across did so, and at most kT/h. A barrier to rejoining, a change of spin or the need to line up makes the real rate lower, perhaps by powers of ten. It's the forward rate alone, in the high-pressure limit, so a small molecule at a reactor's pressure can be far slower, and a surface far faster. The rates aren't checked against measurements, and an error of 10 kJ/mol changes one 8-fold at 300 °C. The methods share their entropies, whose error can be tenfold too, and isn't in the spread.", "200 °C": {"log10_of_the_rate_per_s": {"ωB97M-V": 3.3, "PBE0-D3(BJ)": 1.2, "r²SCAN-D4": 0.6, "ωB97M(2)": 1.3, "CCSD(T)": 2.3}, "spread_across_methods_in_powers_of_ten": 2.7, "in_ωB97M-V": {"set_by": "the products' parting", "ΔH_kJ_per_mol": 142, "log10_of_the_prefactor_of_exp(−ΔH/RT)_per_s": 19.0}}, "300 °C": {"log10_of_the_rate_per_s": {"ωB97M-V": 6.0, "PBE0-D3(BJ)": 4.3, "r²SCAN-D4": 3.8, "ωB97M(2)": 4.4, "CCSD(T)": 5.2}, "spread_across_methods_in_powers_of_ten": 2.2, "in_ωB97M-V": {"set_by": "the products' parting", "ΔH_kJ_per_mol": 141, "log10_of_the_prefactor_of_exp(−ΔH/RT)_per_s": 18.9}}, "400 °C": {"log10_of_the_rate_per_s": {"ωB97M-V": 7.9, "PBE0-D3(BJ)": 6.5, "r²SCAN-D4": 6.0, "ωB97M(2)": 6.5, "CCSD(T)": 7.3}, "spread_across_methods_in_powers_of_ten": 1.9, "in_ωB97M-V": {"set_by": "the products' parting", "ΔH_kJ_per_mol": 140, "log10_of_the_prefactor_of_exp(−ΔH/RT)_per_s": 18.8}}}, "species": [{"species": "Cr(CO)5(py)", "name": "pentacarbonyl(pyridine)chromium", "formula": "C10H5CrNO5", "spin": "singlet", "spins_tried": ["singlet", "triplet", "quintet"], "starts_relaxed": {"by the learned potential": 36, "by DFT, until clearly higher": 4}, "in_PBE0-D3(BJ)": {"bonds_to_the_centre": [{"ligand": "CO", "count": 4, "distances_Å": {"Cr–C": 1.884}, "bond_order": 0.8, "relaxed_force_constant_N_per_m": 235, "ligand's_intrinsic_charge_e": -0.1}, {"ligand": "CO", "count": 1, "distances_Å": {"Cr–C": 1.837}, "bond_order": 0.96, "relaxed_force_constant_N_per_m": 299, "ligand's_intrinsic_charge_e": -0.12}, {"ligand": "py", "count": 1, "distances_Å": {"Cr–N": 2.153}, "bond_order": 0.29, "relaxed_force_constant_N_per_m": 116, "ligand's_intrinsic_charge_e": 0.17}], "angles_degrees": {"C–Cr–C": [89, 91, 178], "C–Cr–N": [91, 180]}, "centre's_charge_e": {"intrinsic": 0.36, "Bader": 1.2}, "dipole_moment_D": 7.15, "highest_filled_level_eV": -6.24, "orbital_gap_eV": 4.25, "zero_point_energy_kJ_per_mol": 353.8, "entropy_at_298_K_J_per_mol_K": 538, "strongest_harmonic_infrared_bands_[cm⁻¹,km/mol]": [[705, 255], [721, 165], [2046, 1007], [2055, 3984], [2168, 184]], "atoms_Å": "Cr 0.000 0.000 0.000; C -1.757 -0.134 0.666; O -2.839 -0.201 1.026; C -0.692 0.504 -1.626; O -1.125 0.818 -2.640; C -0.095 -1.797 -0.557; O -0.170 -2.871 -0.936; C 1.730 0.154 -0.730; O 2.758 0.259 -1.215; C 0.068 1.817 0.494; O 0.091 2.929 0.751; C 0.356 -0.065 3.048; C 0.848 -0.415 4.291; C 1.861 -1.354 4.372; C 2.339 -1.904 3.195; C 1.790 -1.497 1.994; N 0.811 -0.590 1.905; H -0.435 0.667 2.956; H 0.435 0.049 5.176; H 2.269 -1.651 5.330; H 3.129 -2.643 3.195; H 2.145 -1.911 1.059"}}, {"species": "Cr(CO)4(py)", "name": "tetracarbonyl(pyridine)chromium", "formula": "C9H5CrNO4", "spin": "singlet", "spins_tried": ["singlet", "triplet", "quintet"], "starts_relaxed": {"by the learned potential": 58, "by DFT, until clearly higher": 8}, "in_PBE0-D3(BJ)": {"bonds_to_the_centre": [{"ligand": "CO", "count": 1, "distances_Å": {"Cr–C": 1.8}, "bond_order": 1.15, "relaxed_force_constant_N_per_m": 323, "ligand's_intrinsic_charge_e": -0.15}, {"ligand": "CO", "count": 2, "distances_Å": {"Cr–C": 1.882}, "bond_order": 0.84, "relaxed_force_constant_N_per_m": 229, "ligand's_intrinsic_charge_e": -0.13}, {"ligand": "CO", "count": 1, "distances_Å": {"Cr–C": 1.832}, "bond_order": 1.01, "relaxed_force_constant_N_per_m": 296, "ligand's_intrinsic_charge_e": -0.15}, {"ligand": "py", "count": 1, "distances_Å": {"Cr–N": 2.085}, "bond_order": 0.32, "relaxed_force_constant_N_per_m": 121, "ligand's_intrinsic_charge_e": 0.14}], "angles_degrees": {"C–Cr–C": [87, 91, 172], "C–Cr–N": [93, 94, 105, 164]}, "centre's_charge_e": {"intrinsic": 0.43, "Bader": 1.18}, "dipole_moment_D": 8.55, "highest_filled_level_eV": -5.99, "orbital_gap_eV": 3.75, "zero_point_energy_kJ_per_mol": 329.6, "entropy_at_298_K_J_per_mol_K": 514, "strongest_harmonic_infrared_bands_[cm⁻¹,km/mol]": [[714, 46], [736, 56], [2002, 1144], [2037, 2943], [2134, 350]], "atoms_Å": "Cr 0.000 0.000 0.000; C 0.879 0.551 -1.471; O 1.426 0.933 -2.411; C -1.365 -0.598 -1.149; O -2.105 -0.998 -1.924; C 1.530 0.480 0.986; O 2.526 0.726 1.491; C 0.735 -1.671 -0.157; O 1.196 -2.719 -0.252; C -1.250 2.760 -0.098; C -1.986 3.846 0.336; C -2.589 3.797 1.582; C -2.426 2.656 2.350; C -1.666 1.619 1.847; N -1.086 1.660 0.643; H -0.768 2.757 -1.067; H -2.080 4.714 -0.303; H -3.173 4.632 1.948; H -2.873 2.566 3.331; H -1.505 0.719 2.432"}}, {"species": "CO", "name": "carbon monoxide", "formula": "CO", "smiles": "[C-]#[O+]", "spin": "singlet"}], "run_times": ["search over shapes, conformers and spins, with the learned potential OrbMol-v2, 3 runs (2 to 22 atoms): 11 to 299 s each on 4 vCPUs (AMD EPYC, Intel Xeon).", "PBE0-D3(BJ) relaxations and vibrations, in the DFT code, 2 runs (20 to 22 atoms): 2,878 to 3,851 s each on 16 vCPUs (AMD EPYC, Intel Xeon).", "single points in four functionals, with PBE0's charges and bond orders, in the DFT code, 2 runs (20 to 22 atoms): 225 to 581 s each on 16 vCPUs (AMD EPYC).", "PBE0-D3(BJ) relaxations and vibrations, in the DFT code (2 atoms): 6 s on 4 vCPUs (AMD EPYC).", "single points in four functionals, with PBE0's charges and bond orders, in the DFT code (2 atoms): 9 s on 4 vCPUs (AMD EPYC).", "CCSD(T) in a triple-zeta basis, and MP2 in a quadruple-zeta one, in the DFT code, 2 runs (20 to 22 atoms): 60 to 87 s each on one H200.", "CCSD(T) in a triple-zeta basis, and MP2 in a quadruple-zeta one, in the DFT code (2 atoms): 3 s on 4 vCPUs (AMD EPYC).", "PBE0-D3(BJ) single points of the two unrelaxed fragments, in the DFT code (20 atoms): 69 s on 8 vCPUs (AMD EPYC)."]}